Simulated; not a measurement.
{"title": "Sb₂(g) → Sb₂*, on GaAs(110)", "sort": "adsorption of a growth species", "process": "epitaxy on GaAs from the vapour, or its doping, pretreatment or contamination", "equation": "Sb₂(g) → Sb₂*", "surface": "GaAs(110): unreconstructed, and the face of cleavage rather than the usual one of growth. It is clean. In the equation, * marks a group on the surface.", "molecules": ["diantimony"], "series": [{"series": "adsorption of a growth species, as the reaction changes (crystal: GaAs; face: (110); cover: none)", "what_changes": "the reaction", "here": "Sb₂(g) → Sb₂*"}, {"series": "adsorption of a growth species, as the face changes (reaction: Sb₂(g) → Sb₂*; crystal: GaAs; cover: none)", "what_changes": "the face", "here": "(110)"}, {"series": "adsorption of a growth species, as the crystal changes (reaction: Sb₂(g) → Sb₂*; face: (110); cover: none)", "what_changes": "the crystal", "here": "GaAs"}], "method": {"slab": "The slab has 5 atomic layers, and was built at the bulk's r²SCAN+rVV10 lattice constants. Its lowest layer is held, as is the underside's ending of H. The top's reconstruction and cover were chosen, and weren't tested against others. For this record DFT relaxed all but the 24 held atoms of the slab's 72 (Ga₃₀As₃₀H₁₂), in a periodic cell of 11.98 by 11.30 Å at 90° (1.35 nm²) that is 25 Å high.", "dft": "Plane-wave PAW DFT in our DFT code, with a cutoff of 510 eV (around which the plane waves fade out), a 2×2 mesh of k-points shifted from Γ by 0.5 and 0.5 of a step, Gaussian smearing of 0.02 eV and a dipole correction. Each gas is one molecule in a box, at the same cutoff. Structures were converged on r²SCAN+rVV10's own forces, to 0.03 eV/Å unless a doubt says otherwise, by our optimiser, in which a learned potential only chooses the next point. Each energy is then a single point with a search for lower electronic states, magnetic ones included. The values in HSE06-D3(BJ), rev-vdW-DF2, RPBE and ωB97M-V are such single points on r²SCAN+rVV10's structures, and not those methods' own minima or saddles. RPBE has no dispersion term, so can put a state that dispersion binds, as it does a large adsorbed molecule, far too high.", "search": "Where a state's sites or forms were searched, that was done with the potential PET-MAD (PET-MAD-S 1.6, learned from r²SCAN without spin), with D3(BJ) added. DFT relaxed the lowest few, and its lowest is given, passing over any that were seen to have split or swapped atoms. A lower form may exist. The potential also began with the molecule inside the surface's bonds, and from the forms that like molecules took on like faces."}, "known_errors": ["This sort of step hasn't been checked against measurements. Where 17 of our saddles' energies from the gas were set against experiments, mostly for small molecules on silicon and metals, r²SCAN+rVV10 was off by 0.38 eV on average (70% of their mean size), and too low in 16. On the same structures the error was 0.30 eV (55%) in rev-vdW-DF2, 0.28 eV (51%) in RPBE.", "On our structures, mostly of non-metals, VASP's single points repeated 133 of r²SCAN+rVV10's barriers to 0.008 eV on average (1% of their mean size), and 159 reaction energies to 0.012 eV (1%). A finer k-mesh moved such values by under 0.01 eV on average (under 1%), and by 0.17 eV at most.", "Energies are electronic ones, extrapolated to no smearing, with no zero-point, thermal or entropy terms and no spin–orbit coupling. They hold for this slab and coverage, and the slab's size wasn't varied for this case."], "doubts": ["Some of these results are doubtful; see the notes after them."], "values": [{"quantity": "adsorption energy", "definition": "The energy with the molecule in the lowest place that was found, less that of the surface and the molecule apart, so it's negative where it binds. No path from the gas was calculated.", "eV": {"r²SCAN+rVV10": -1.95, "HSE06-D3(BJ)": -2.46, "rev-vdW-DF2": -1.83, "RPBE": -1.05, "ωB97M-V": -1.84}, "agreement": "The slab's 4 methods with dispersion agree on the sign, and span 0.63 eV, or 32% of r²SCAN+rVV10's value. RPBE, without dispersion, has the same sign as r²SCAN+rVV10."}], "notes": ["In ωB97M-V the atoms' moments differ much from r²SCAN+rVV10's in the state “Sb₂ in the gas”."], "states": {"about": "All of these are r²SCAN+rVV10's, unless a key names another method. An atom's number is its place in the cell, and a bonded neighbour is any atom within about 1.3 times the sum of the covalent radii, which at a saddle can be a mere contact. A slab's gap and edges are those of the whole thin slab at its k-points, surface states and underside included, so they aren't the material's own. Those points omit Γ, so they can overstate even the slab's gap, and serve only to compare states. Where a molecule has no bound empty level, its LUMO is a state of its box. The dipole is the whole cell's, and is positive where its positive end is on top.", "each": [{"state": "the surface", "formula": "Ga₃₀As₃₀H₁₂", "forms_relaxed_by_dft": 1, "gap_eV": {"r²SCAN+rVV10": 1.73, "HSE06-D3(BJ)": 2.12}, "band_edges_from_the_vacuum_eV": {"r²SCAN+rVV10": {"highest_filled": -5.48, "lowest_empty": -3.75}, "HSE06-D3(BJ)": {"highest_filled": -5.66, "lowest_empty": -3.54}}, "dipole_e_Å": -0.12}, {"state": "Sb₂ in the gas", "formula": "Sb₂", "bonded_neighbours_Å": {"Sb1": "Sb2 2.48", "Sb2": "Sb1 2.48"}, "bader_charges_e": {"Sb1": 0.0, "Sb2": 0.0}, "homo_lumo_gap_eV": {"r²SCAN+rVV10": 2.58, "HSE06-D3(BJ)": 3.0}}, {"state": "Sb₂ on the surface", "formula": "Ga₃₀Sb₂As₃₀H₁₂", "forms_relaxed_by_dft": 10, "bonded_neighbours_Å": {"Sb73": "As2 2.65, Ga14 2.71, Sb74 2.83", "Sb74": "As3 2.75, Ga11 2.78, Sb73 2.83"}, "bader_charges_e": {"Sb73": 0.02, "Sb74": 0.06}, "gap_eV": {"r²SCAN+rVV10": 1.43, "HSE06-D3(BJ)": 1.82}, "band_edges_from_the_vacuum_eV": {"r²SCAN+rVV10": {"highest_filled": -5.41, "lowest_empty": -3.97}, "HSE06-D3(BJ)": {"highest_filled": -5.58, "lowest_empty": -3.76}}, "dipole_e_Å": -0.09, "positions_Å": "As2 3.91 2.62 16.64; As3 7.70 1.23 15.23; Ga11 6.17 -2.84 15.19; Ga14 4.07 -0.19 13.33; Sb73 3.94 0.05 16.02; Sb74 6.55 -0.66 16.86"}]}, "notes_on_the_results": {"doubts": ["With the molecule on it, the slab's own As2–Ga14 parted, so the adsorption energy includes that opening."]}, "run_times": ["relaxations with the learned potential PET-MAD and D3(BJ), 3 runs (74 atoms): 35 to 124 s each on 8 vCPUs (AMD EPYC, Intel Xeon).", "r²SCAN+rVV10 relaxation in our DFT code, with the learned potential PET-MAD choosing the steps, 11 runs (72 to 74 atoms): 52 to 632 s each on 16 vCPUs (AMD EPYC, Intel Xeon).", "r²SCAN+rVV10 single point in our DFT code, with a search for lower electronic states, 11 runs (72 to 74 atoms): 103 to 538 s each on 16 vCPUs (AMD EPYC, Intel Xeon).", "rev-vdW-DF2 single point in our DFT code, with a search for lower electronic states, 2 runs (72 to 74 atoms): 81 s each on 16 vCPUs (AMD EPYC).", "RPBE single point in our DFT code, with a search for lower electronic states, 2 runs (72 to 74 atoms): 52 to 64 s each on 16 vCPUs (AMD EPYC).", "HSE06-D3(BJ) single point in our DFT code, with a search for lower electronic states (72 atoms): 22 s on one H200.", "ωB97M-V single point in our DFT code, with a search for lower electronic states (72 atoms): 61 s on one H200.", "r²SCAN+rVV10 relaxation of a molecule in our DFT code, with the learned potential PET-MAD choosing the steps (2 atoms): 13 s on 8 vCPUs (AMD EPYC).", "r²SCAN+rVV10 single point of a molecule in our DFT code, with a search for lower electronic states (2 atoms): 21 s on 8 vCPUs (AMD EPYC).", "rev-vdW-DF2 single point of a molecule in our DFT code, with a search for lower electronic states (2 atoms): 13 s on 8 vCPUs (AMD EPYC).", "RPBE single point of a molecule in our DFT code, with a search for lower electronic states (2 atoms): 8 s on 8 vCPUs (AMD EPYC).", "HSE06-D3(BJ) single point of a molecule in our DFT code, with a search for lower electronic states (2 atoms): 14 s on 8 vCPUs (AMD EPYC).", "ωB97M-V single point of a molecule in our DFT code, with a search for lower electronic states (2 atoms): 98 s on 8 vCPUs (AMD EPYC).", "HSE06-D3(BJ) single point in our DFT code, with a search for lower electronic states (74 atoms): 31 s on one H100.", "ωB97M-V single point in our DFT code, with a search for lower electronic states (74 atoms): 64 s on one H100."]}